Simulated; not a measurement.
{"formula": "Sr3Pt2Sn4", "space_group": "C2/m", "property": "Mössbauer parameters", "of": {"nucleus": "119Sn"}, "method": {"name": "r²SCAN", "program": "dft", "known_error": "In our tests its isomer shifts missed 27 measured ones by 0.12 mm/s on average, and its splittings were typically a quarter off, and too large for tin(II)."}, "notes": ["The parameters are for atoms at rest. Velocities are for the γ ray of 23.87 keV. The splitting has the sign of eQVzz, for the excited level's tabulated quadrupole moment Q of −132 mb (Stone, IAEA, INDC(NDS)-0833, 2021). A site's number counts its element's sites in the structure's order.", "The isomer shift is against CaSnO₃ or SnO₂, from the density at the nucleus by a straight line that is fitted to the measured shifts of 27 sites. How well it ranks similar crystals hasn't been tested.", "Spin–orbit coupling is left out, which can move the gradients at and beside Pt and Sn. In our tests it moved some heavy elements' by next to nothing, and Bi's in Bi₂Se₃ by over half."], "values": {"sites": {"Sn1": {"isomer_shift_mm_per_s": 1.95, "quadrupole_splitting_mm_per_s": 1.56, "Vzz_1e21_V_per_m2": -17.5, "asymmetry": 0.68, "Vzz_axis": "along b"}, "Sn2": {"isomer_shift_mm_per_s": 2.16, "quadrupole_splitting_mm_per_s": 1.28, "Vzz_1e21_V_per_m2": -15.2, "asymmetry": 0.29, "Vzz_axis": "towards a neighbouring Pt"}}, "mean_isomer_shift_mm_per_s": 2.06}, "structure": {"cell": {"a": 11.646, "b": 4.748, "c": 9.403, "beta": 110.86}, "sites": [["Sr", "2a", 0, 0, 0], ["Sr", "4i", 0.3209, 0, 0.3724], ["Pt", "4i", 0.4016, 0, 0.7294], ["Sn", "4i", 0.0216, 0, 0.3477], ["Sn", "4i", 0.2587, 0, 0.9001]], "relaxed_in": "r²SCAN", "starting_structure": "a calculated one from the Alexandria database"}, "ground_state": {"method": "r²SCAN", "program": "dft", "energy_above_hull_meV_per_atom": 39, "magnetic_order": "none"}, "notes_on_the_results": {"notes": ["By Löwdin's projections, Sn1's valence shell holds 1.34 s and 2.83 p electrons, of which the p orbital along the axis of Vzz holds 1.08 electrons, and the two across it 0.88 each on average; Sn2's valence shell holds 1.39 s and 2.68 p electrons, of which the p orbital along the axis of Vzz holds 1.00 electrons, and the two across it 0.84 each on average. These counts move charge from anions to cations, so they compare only between sites with like neighbours, and to about 0.03 electron. In our tests an imbalance of under 0.2 electron followed the gradient poorly. In a few test crystals an s electron was worth about +3.6 mm/s of shift, and a p electron −0.4.", "The remaining notes are on the crystal's structure and ground state.", "Another structure of this formula, one from Alexandria in space group C2/m too but with its atoms arranged differently, lies 14 meV per atom below the crystal."]}, "run_times": {"this_property": ["r²SCAN single point with electric field gradients, 2 runs (9 atoms): 11 s (810 k-points) and 21 s (1,728 k-points) on 16 vCPUs (AMD EPYC).", "r²SCAN single point (9 atoms, 450 k-points): 12 s on 16 vCPUs (AMD EPYC).", "Together these used 12 vCPU-minutes."]}}